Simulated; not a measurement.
{"formula": "Fr2YbAgCl6", "space_group": "Fm-3m", "property": "refractive index and optical absorption", "method": {"name": "r²SCAN+rVV10 by independent particles, moved to HSE06's gap, without excitons, local fields, phonons or spin–orbit coupling", "program": "dft", "known_error": "We have no test on compounds of ytterbium, and in our tests on 54 other crystals with direct gaps over 1.2 eV, it missed the refractive index measured below the gap by 3% on average."}, "notes": ["Spin–orbit coupling, which is left out, splits a partly filled f shell, and may change the gap and this spectrum markedly.", "The onsets share the error of HSE06's gap. We have no test on such magnets, and in our tests on 44 magnetic insulators of 3d metals HSE06 missed the measured gap by 0.7 eV on average.", "The remaining notes are on the crystal's structure and ground state.", "Nearly all the compounds of Fr from which the hull is built are copies of like elements' compounds, so a missing competing phase is likelier than usual.", "r²SCAN binds trivalent Yb too weakly, by about 0.6 eV for each Yb atom beyond its usual error, and divalent YbCl₂ by 0.4, in our tests against measurement. It also puts Yb's filled 4f levels too high, which narrows the gap of a compound of divalent Yb or closes it.", "Beside the open 4f shell of trivalent Ce, Eu or Yb, the gap in r²SCAN+rVV10 usually opens at the 4f levels, and was 4 to 8 times too narrow in our tests on five oxides.", "r²SCAN+rVV10 can choose the wrong magnetic order, or give one to a crystal that really has none."], "caution": "Some of these results are doubtful; see the notes after them.", "values": {"refractive_index_at_long_wavelengths": 1.9, "electronic_permittivity": 3.6, "refractive_index_at_589_nm": 2.09, "abbe_number": null, "onset_of_direct_absorption_at_1_per_μm_eV": 2.65, "onset_above_band_gap_eV": 0.04, "onset_of_direct_absorption_at_10_per_μm_eV": 2.78, "direct_absorption_at_589_nm_per_μm": 0, "efficiency_of_an_ideal_solar_cell_0.5_μm_thick_by_direct_absorption_percent": 9.4}, "structure": {"cell": {"a": 10.584}, "sites": [["Fr", "8c", 0.25, 0.25, 0.25], ["Ag", "4a", 0, 0, 0], ["Yb", "4b", 0.5, 0.5, 0.5], ["Cl", "24e", 0.2546, 0, 0]], "relaxed_in": "r²SCAN+rVV10", "starting_structure": "a guess, made by putting other elements into another crystal's structure, with its cell estimated from like compounds, by learned potentials and a fit to DFT's volumes"}, "ground_state": {"method": "r²SCAN+rVV10", "program": "dft", "energy_above_hull_meV_per_atom": 0, "magnetic_order": "antiferromagnetic"}, "notes_on_the_results": {"notes": ["The shift to HSE06's gap, of 2.45 eV, is probably set by d or f levels. It would then be false for the other transitions, and this spectrum far from the real one.", "Every transition is moved up by 2.45 eV, which makes the least direct gap 2.62 eV, as in HSE06. That is also its band gap, to within 0.02 eV.", "The transition across r²SCAN+rVV10's least direct gap is forbidden or nearly so: its Kane energy 2|p|²/m is under 0.01 eV. No transition at that point up to 3.0 eV higher has a mean Kane energy of 1 eV.", "The polarisations' onsets lie close together: their spread, from where one reaches 1 per μm to where all do, is 0.02 eV.", "Up to 10 eV, the mean ε₂, smoothed by 0.1 eV, has peaks of 7.8 at 3.0 eV, 0.12 at 5.6 eV, 1.3 at 8.0 eV and 4.1 at 9.3 eV.", "The mean index rises by 0.3680 from 656 to 486 nm, for an Abbe number of 3.0, which doesn't count, since the crystal absorbs at or near those wavelengths.", "Sunlight (AM1.5G) offers 4.9 mA/cm² above the band gap of 2.61 eV, of which a film 500 nm thick on a mirror, with no reflection at its front, absorbs 4.4. With only the radiative loss of a perfect absorber with that gap, a film's efficiency would be 9.4%. That is as uncertain as the absorption near the edge.", "The shift exceeds the gap that it corrects, so the strength of the absorption near the edge is uncertain. Where that absorption is strong, the index is uncertain too, even at long wavelengths. In a magnet one shift for all transitions is crude, and those within an ion's own shell, which colour many such crystals, are missing. Its magnetic order, with its orbitals, has less symmetry than the given structure, and so adds to any difference between polarisations. Domains, or warmth, would average that part out. r²SCAN+rVV10 misplaces the f levels of Yb, so the transitions from or to them are unreliable.", "The order of its spins splits polarisations that the given structure makes alike, so the spread of the onsets is unsure, and the birefringence may owe something to that order.", "The remaining notes are on the crystal's structure and ground state.", "In its magnetic order, a distortion strains the crystal by up to 0.3% and shifts atoms by up to 0.02 Å, which is averaged out in the structure that is given."]}, "run_times": {"this_property": ["HSE06 single point with band energies (20 atoms, 16 k-points, bands at 3 k-points, spin-polarised): 13 min on 32 vCPUs (Intel Xeon).", "r²SCAN+rVV10 single point with independent-particle optics, 2 runs (20 atoms, 64 k-points, spin-polarised): 68 s (1 k-point for the optics, 36 empty bands) and 70 min (114 empty bands, k·p interpolation between the k-points) on 16 vCPUs (Intel Xeon).", "Together these used 26 vCPU-hours."]}}